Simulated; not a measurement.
{"formula": "NaPTeO5", "space_group": "P-1", "property": "spin–orbit splittings at the band edges", "method": {"name": "r²SCAN with spin–orbit coupling", "program": "dft", "known_error": "In our tests on 11 semiconductors with no atom heavier than tellurium, r²SCAN's split-off energies were typically 5% under the measured ones (in Carrier and Wei, arXiv:cond-mat/0403409), while its gaps are usually too narrow, and its spin splittings have had only one test against measurement (Sakano et al., arXiv:1205.3005)."}, "notes": ["The bands, and so the gap, were made self-consistent with spin–orbit coupling, with no atom moved.", "The crystal has an inversion, which with time reversal keeps every level twofold, so no band's spins are split.", "Coordinates of k are in the reciprocal axes of the conventional cell.", "The remaining notes are on the crystal's structure and ground state.", "The gap in r²SCAN is typically 20 to 30% too narrow, by our tests."], "values": {"r²SCAN_gap_without_the_coupling_eV": 4.28, "r²SCAN_gap_with_the_coupling_eV": 4.23, "valence_top_at": "zone-boundary point k = (−0.5, 0.5, 0.5)", "conduction_bottom_at": "near k = (0.42, −0.33, 0.21)", "valence_spin_splitting_meV": 0, "valence_spin_splitting_coefficient_α_eV_Å": 0, "conduction_spin_splitting_meV": 0, "conduction_spin_splitting_coefficient_α_eV_Å": 0}, "measured": ["Measured: band gap 3.83 eV (powder, 298 K, UV-vis-NIR diffuse reflectance)."], "structure": {"cell": {"a": 5.637, "b": 6.529, "c": 6.834, "alpha": 103.14, "beta": 106.66, "gamma": 109.38}, "sites": [["Na", "2i", 0.1738, 0.3567, 0.1219], ["P", "2i", 0.1777, 0.3633, 0.6748], ["Te", "2i", 0.3804, 0.9443, 0.7448], ["O", "2i", 0.0396, 0.6419, 0.2397], ["O", "2i", 0.0508, 0.2121, 0.4253], ["O", "2i", 0.2612, 0.9326, 0.9795], ["O", "2i", 0.3739, 0.6099, 0.7012], ["O", "2i", 0.3769, 0.2755, 0.8015]], "relaxed_in": "r²SCAN", "starting_structure": "a calculated one from the Open Quantum Materials Database"}, "ground_state": {"method": "r²SCAN", "program": "dft", "energy_above_hull_meV_per_atom": 0, "magnetic_order": "none"}, "notes_on_the_results": {"notes": ["Without the coupling, neither edge is a threefold level that lies clear of the other bands, so no split-off energy is given."]}, "run_times": {"this_property": ["r²SCAN+SOC single point with band energies (16 atoms, 48 k-points, with a search for the band edges over many further k-points): 15 s on 16 vCPUs (AMD EPYC)."]}}